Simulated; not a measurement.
{"subject": "Segregation of C as an interstitial to the coincidence interface of Si-terminated NiSi2(111) with Si-terminated 3C-SiC(111)", "series": ["Guests as interstitials at the coincidence interface of Si-terminated NiSi2(111) with Si-terminated 3C-SiC(111), in which the guest changes", "C as an interstitial at the interfaces of NiSi2 (fluorite), in which the other material or the faces that meet changes"], "method": "Plane-wave PAW r²SCAN, at a cutoff of 480 eV, with no spin–orbit coupling, zero-point energy or entropy. The periodic cell has 212 sites and one guest for every 1.13 nm² of the interface, 11.4 Å from its images. Its size is fixed, and its second interface, whose atoms are held, is 12.8 Å away across the NiSi2. The learned potential PET-MAD proposed forms at the interface from 66 starts. r²SCAN relaxed 7 of those forms, mostly the likeliest to be lowest. The perfect crystal, in a cell of 96 sites, was searched likewise. Throughout, the perfect crystal included, the guest is an added atom. It may prefer another sort of site, which isn't compared here. A guest beside a vacancy wasn't tried, and a large one may lie lower there. Nor was it tried on the sites of the SiC or inside that, where it may lie lower. Relaxations ran to 0.015 eV/Å, looser than the program's default, on 4 k-points with a Gaussian smearing of 0.25 eV. Each energy is a single point on 24 k-points, at a smearing of 0.15 eV, with a search for lower electronic states, extrapolated to no smearing. In those the program solves a few k-points and interpolates to the rest, which isn't its default, and the search's trials take a coarser mesh. The other cells' meshes are about as dense. The other methods are such single points on r²SCAN's lowest structures, scaled to their own volume of NiSi2: PBEsol (390 eV, lengths × 1.0007) and RPBE (390 eV, lengths × 1.0174). Neighbours are an element's atoms up to 1.25 times as far as its nearest. A Bader charge is left out where the program warned that the basins are ill-defined. A segregation energy is a form's energy less that of the guest's lowest form in the perfect crystal, so a negative one means that the interface binds it. Whether the guest would dissolve or precipitate isn't tested.", "known_errors": "In our tests on 6 cases at interfaces, twice the area moved the lowest segregation energy by 0.04 eV on average (8% of the mean size, and at most 0.11 eV), and the change in the work of separation by 0.07 eV on average (8% of the mean size, and at most 0.18 eV). Harder searches on other potentials found a form over 0.05 eV lower, in the bulk or at the interface, in none of 20 random cases, and on the faces in 4 of 20. None of those tests had a compound wire or SiO2. An added guest in a conducting compound has many forms. ", "lab_check": "Too few measurements could be compared to pass or fail our segregation energies at interfaces. Against the only one, a loosely measured enthalpy at Al's interface with Al₂O₃, r²SCAN bound the guest too weakly, by 57% of the measured size.", "clean_interface": {"method": "r²SCAN", "surface_cells_of_wire_and_partner": [9, 13], "angle_between_their_shortest_lattice_vectors_deg": 13.9, "wire_strain_percent": 0, "partner_principal_strains_percent": [2.9, 2.9], "wire_thickness_A": 12.8, "partner_thickness_A": 10.1, "wire_atoms_in_a_full_layer": 27, "wire_atoms_added_at_the_interface": 0, "wires_outer_layers": [{"atoms": 27, "spacing_from_the_partners_first_layer_A": 2.88}], "pairs_across_the_interface": {"Ni-C": {"shortest_A": 3.58}, "Ni-Si": {"shortest_A": 2.62, "within_2.82_A": {"pairs_per_nm2": 2.7, "mean_A": 2.62}}, "Si-C": {"shortest_A": 3.05}, "Si-Si": {"shortest_A": 2.33, "within_2.66_A": {"pairs_per_nm2": 8.8, "mean_A": 2.41}}}, "a_layer_of_the_wire": "It has 3 planes, over which its values are means. The outermost plane is 2.20 Å from the partner's first layer.", "work_of_separation_J_m2": 2.63, "work_of_adhesion_against_a_perfect_face_J_m2": 2.63, "work_of_parting_one_layer_within_the_wire_J_m2": 2.3, "found_by": "learned potentials' searches over translations and the number of the wire's formula units, with the lowest forms relaxed in r²SCAN. The orientation and termination were chosen, and the interface was kept sharp."}, "in_the_perfect_crystal": [{"form": "interstitial", "r²SCAN": {"nearest_site_of_the_clean_cell_A": 1.33, "guest_to_neighbours_A": {"Si": [1.78, 1.85, 1.86], "Ni": [1.91]}, "guest_Voronoi_volume_A3": 10.0, "largest_move_of_the_host_A": 0.53, "guest_Bader_charge_e": -2.5, "guest_Hirshfeld_moment_muB": 0.0}, "PBEsol": {"guest_Hirshfeld_moment_muB": 0.0}, "RPBE": {"guest_Hirshfeld_moment_muB": 0.0}}], "at_the_interface": [{"form": "interstitial, 0.8 Å from the plane", "such_places_per_nm2": 2.65, "r²SCAN": {"nearest_site_of_the_clean_cell_A": 0.97, "guest_to_neighbours_A": {"Si": [1.81, 1.91, 1.99], "Ni": [2.04, 2.15]}, "guest_Voronoi_volume_A3": 10.1, "largest_move_of_the_host_A": 0.9, "guest_Hirshfeld_moment_muB": 0.0, "segregation_energy_eV": -1.87}, "PBEsol": {"guest_Hirshfeld_moment_muB": 0.0}, "RPBE": {"guest_Hirshfeld_moment_muB": 0.0}}, {"form": "interstitial, 0.7 Å from the plane", "such_places_per_nm2": 2.65, "r²SCAN": {"nearest_site_of_the_clean_cell_A": 1.55, "guest_to_neighbours_A": {"Si": [1.85, 1.86, 1.91], "Ni": [1.95]}, "guest_Voronoi_volume_A3": 10.4, "largest_move_of_the_host_A": 0.77, "guest_Bader_charge_e": -2.38, "guest_Hirshfeld_moment_muB": 0.0, "segregation_energy_eV": -1.74}}, {"form": "interstitial, 0.5 Å from the plane", "such_places_per_nm2": 2.65, "r²SCAN": {"nearest_site_of_the_clean_cell_A": 1.26, "guest_to_neighbours_A": {"Si": [1.76, 1.85, 1.92], "Ni": [1.89]}, "guest_Voronoi_volume_A3": 10.8, "largest_move_of_the_host_A": 0.63, "guest_Bader_charge_e": -2.41, "guest_Hirshfeld_moment_muB": 0.0, "segregation_energy_eV": -1.67}}, {"form": "interstitial, 0.6 Å from the plane", "such_places_per_nm2": 2.65, "r²SCAN": {"nearest_site_of_the_clean_cell_A": 1.34, "guest_to_neighbours_A": {"Si": [1.83, 1.83, 1.92], "Ni": [1.96]}, "guest_Voronoi_volume_A3": 11.1, "largest_move_of_the_host_A": 0.63, "guest_Bader_charge_e": -2.39, "guest_Hirshfeld_moment_muB": 0.0, "segregation_energy_eV": -1.66}}, {"form": "interstitial, 0.5 Å from the plane", "such_places_per_nm2": 2.65, "r²SCAN": {"nearest_site_of_the_clean_cell_A": 1.33, "guest_to_neighbours_A": {"Si": [1.81, 1.87, 1.98], "Ni": [1.94]}, "guest_Voronoi_volume_A3": 10.5, "largest_move_of_the_host_A": 0.63, "guest_Bader_charge_e": -2.31, "guest_Hirshfeld_moment_muB": 0.0, "segregation_energy_eV": -1.43}}, {"form": "interstitial, 0.4 Å from the plane", "such_places_per_nm2": 2.65, "r²SCAN": {"nearest_site_of_the_clean_cell_A": 1.6, "guest_to_neighbours_A": {"Si": [1.76, 1.84, 1.9], "Ni": [1.97]}, "guest_Voronoi_volume_A3": 10.5, "largest_move_of_the_host_A": 0.46, "guest_Bader_charge_e": -2.5, "guest_Hirshfeld_moment_muB": 0.0, "segregation_energy_eV": -1.39}}], "lowest_form": {"segregation_energy_eV": {"r²SCAN": -1.87, "PBEsol": -1.62, "RPBE": -1.67}, "agreement": "The methods agree on the sign. In r²SCAN, PBEsol and RPBE the interface binds the guest. They span 0.25 eV, or 13% of the largest."}, "cohesion": {"method": "The cell is parted between its two materials by 13 Å of vacuum, with a dipole correction, and relaxed. The change in the work of separation is the guest's energy on the faces less that in its lowest form at the interface (Rice and Wang's measure), so a positive one strengthens it and a negative one embrittles it. This is ideal brittle parting, with no plasticity, and it matters only as far as the guest gathers there. r²SCAN relaxed 4 of the potential's forms on the faces. The two materials stay joined at the cell's second interface.", "lab_check": "This sort missed its lab check, of the sign of a guest's effect on adhesion. With the guest in the lowest form that counted on either face, r²SCAN (in some cases r²SCAN+rVV10) had the right sign in 12 of 13 cases where it lowers a measured adhesion, and in 6 of 11 where it raises one (3 of 11 before we found values on oxides' faces unsound, and stopped counting them). With the guest kept on the wire's face those were 9 of 13 and 9 of 11. Most of the measurements are loose, and a bare face can be far more reactive than a real one.", "doubts": ["Some of these results are doubtful; see the notes after them."], "with_the_guest_on_the_face_of_the_wire": {"form": "added, 0.8 Å beyond the outermost plane of the face of NiSi2", "r²SCAN": {"guest_to_neighbours_A": {"Si": [1.96, 1.96, 1.97], "Ni": [2.02]}, "largest_move_of_the_host_A": 0.44, "guest_Bader_charge_e": -2.07, "guest_Hirshfeld_moment_muB": 0.0, "change_in_work_function_eV": 0.17, "segregation_energy_eV": -1.52}, "PBEsol": {"guest_Hirshfeld_moment_muB": 0.0}, "RPBE": {"guest_Hirshfeld_moment_muB": 0.0}, "change_in_work_of_separation_eV_per_guest": {"r²SCAN": 0.35, "PBEsol": 0.24, "RPBE": 0.36}, "at_this_coverage": {"r²SCAN": {"J_m2": 0.05, "percent_of_the_clean_work": 1.9}}, "agreement": "The methods agree on the sign. In r²SCAN, PBEsol and RPBE it raises the work of this parting, which isn't the easiest. They span 0.12 eV, or 33% of the largest."}, "with_the_guest_on_the_face_of_the_other_material": {"form": "added, 0.8 Å beyond the outermost plane of the face of SiC", "r²SCAN": {"guest_to_neighbours_A": {"C": [1.66], "Si": [1.94, 1.94, 1.94]}, "largest_move_of_the_host_A": 0.3, "guest_Bader_charge_e": -1.67, "guest_Hirshfeld_moment_muB": 0.01, "change_in_work_function_eV": -0.97, "segregation_energy_eV": -2.5}, "PBEsol": {"guest_Hirshfeld_moment_muB": 0.01}, "RPBE": {"guest_Hirshfeld_moment_muB": 0.01}, "change_in_work_of_separation_eV_per_guest": {"r²SCAN": -0.62, "PBEsol": -1.13, "RPBE": -0.68}, "at_this_coverage": {"r²SCAN": {"J_m2": -0.09, "percent_of_the_clean_work": -3.3}}, "agreement": "The methods agree on the sign. In r²SCAN, PBEsol and RPBE it lowers the work of separation of the interface. They span 0.51 eV, or 45% of the largest."}, "notes_on_the_results": {"doubts": ["In r²SCAN, PBEsol and RPBE, on the faces, the cell without the guest is magnetic, and the guest can change its moments.", "The clean NiSi2 parts more easily within itself, so this isn't where the joint would break, and its own atoms may also gain by staying on the other face."]}}, "structure": {"about": "The lowest form at the interface, relaxed in r²SCAN, in Å, from the guest outwards. The interface is normal to z.", "cell": [[11.424, 0.0, 0.0], [-5.712, 9.894, 0.0], [0.0, 0.0, 22.908]], "atoms": "C 0.00 0.00 0.00; Si -0.27 -1.78 -0.15; Si 0.36 0.32 1.85; Si -0.18 1.09 -1.65; Ni 1.71 -0.03 -1.12; Ni -2.01 -0.11 -0.76; C -1.36 0.84 2.50; Si 1.71 2.43 -0.42; C 0.93 -1.39 2.51; Si -2.03 2.27 -0.42; Si -2.70 -0.40 1.83; Si -0.44 -2.62 1.97; C 1.71 1.56 2.49; Si 1.73 -2.28 -1.95; Ni -0.15 3.31 -1.31; Si -2.05 -2.33 -1.76; Si -1.81 2.61 1.90; Si 3.41 -1.45 -0.35; Si 3.63 0.96 -0.38; Si -2.01 -0.11 -3.20; Ni -0.10 -3.54 -1.38; Si 2.72 -1.87 1.91; Si 1.79 -0.05 -3.38; C -2.24 -2.17 2.46; Si 1.32 3.31 1.85; Si -3.94 -1.29 -0.21; Si 3.51 1.13 1.94; Ni -0.20 1.03 -4.11; Si -3.96 0.83 -1.73; C -0.45 3.86 2.45; Si -1.34 0.85 4.39; Si 0.90 -1.41 4.39; C 4.02 -0.62 2.54; Si -0.18 3.26 -3.53; Si -0.14 -3.45 -3.58; Si 1.73 1.60 4.38; Si 1.76 -4.64 -0.50; Si -0.17 -1.13 -4.86; Ni 3.78 3.11 -1.20; Si -1.84 -4.68 -0.37; C -0.01 -4.41 2.48; C -4.41 0.20 2.48; Si 1.87 4.33 -1.86; Ni -2.09 -2.27 -4.09; C -0.88 -0.93 4.98; Ni 3.58 -3.46 -1.34; Si -2.08 4.29 -1.98; Ni 1.73 -2.29 -4.29; Ni -3.90 3.10 -1.38; Si -3.56 -3.43 1.72; Si -2.22 -2.17 4.36; C -3.56 3.20 2.46; C 3.12 -3.68 2.46; C -0.01 2.11 4.99; C 2.21 -0.17 4.97; Si 1.75 -4.90 1.86; Ni 5.53 -0.33 -0.85; Si -4.92 1.96 1.89; Si 1.73 2.12 -4.94; Ni -3.93 0.92 -4.08; Ni 3.66 0.97 -4.37; Si -2.08 2.10 -4.99; Si -0.44 3.89 4.37; C 2.55 4.68 2.44; Si 3.68 3.11 -3.47; Si 3.99 -0.64 4.40; Si -5.63 2.03 -0.39; C -3.08 1.39 4.99; C 1.33 -3.19 4.99; Si 3.60 -3.40 -3.55; Si 5.76 -1.08 1.82; Si -4.39 0.15 4.37; Si -3.96 3.18 -3.58; Si -0.01 -4.44 4.38; Ni 1.75 4.36 -4.19; Si 3.65 -1.21 -4.99; Si 5.57 -2.41 -1.77; Si 5.46 -0.12 -3.27; Si -4.02 -1.21 -4.85; Si -3.53 3.17 4.37; Ni -2.09 4.32 -4.32; C 3.03 2.92 4.94; Si 3.10 -3.69 4.37; C -3.96 -1.64 4.98; Si -0.21 1.09 -6.48; C -1.78 -3.95 4.97; Si 4.88 -4.22 1.87; Si 2.59 4.69 4.34; Si -2.06 -4.50 -4.90; Si 1.74 -4.49 -5.07; Si -0.86 -0.94 6.88; C -2.19 4.42 4.98; Si 5.44 -4.48 -0.41; C 4.42 -2.42 4.99; Si -2.12 -2.25 -6.41; Si 1.69 -2.27 -6.57; Si 2.22 -0.18 6.84; Si 0.00 2.10 6.88; C 6.15 -2.90 2.44; Ni -0.23 -1.11 -7.14; C 5.29 0.66 4.96; Ni 5.57 -2.35 -4.13; Si -5.80 4.18 -1.98; C 0.48 0.31 7.47; C -6.66 2.49 2.50; Si 3.61 1.03 -6.64; Si -3.98 1.01 -6.46; Si -3.07 1.38 6.89; Si 1.34 -3.20 6.89; Ni 1.65 2.22 -7.30; Ni -2.11 2.19 -7.35; Si -5.84 2.04 -4.99; C -2.60 -0.39 7.51; C -0.43 -2.72 7.50; Si 3.04 2.90 6.82; Si 1.69 4.37 -6.51; Si 6.16 -2.91 4.35; Si -3.94 -1.65 6.88; Si -1.78 -3.96 6.88; C -1.75 2.63 7.50; C -5.29 3.69 4.99; Si -2.16 -0.07 -7.89; C 2.68 -1.95 7.48; Si 1.66 -0.01 -8.02; C 3.52 1.12 7.30; Si -2.12 4.35 -6.61; Ni 3.56 -1.23 -7.36; Ni -4.06 -1.18 -7.15; Si -6.62 2.44 4.38; C 1.29 3.39 7.48; Ni 7.59 -3.48 -0.81; Ni -5.85 4.26 -4.33; Si -2.19 4.41 6.88; Si -7.10 4.28 1.86; Si 4.43 -2.42 6.88; Si -0.22 -3.30 -7.90; Si 5.30 0.65 6.83; Ni -2.08 -4.46 -7.17; Si 5.53 -4.49 -5.03; Si 5.47 -2.28 -6.49; Ni 1.71 -4.49 -7.40; Si 7.47 -3.39 -3.27; Si -0.22 3.29 -8.27; C -3.53 -3.43 7.50; C -4.82 1.92 7.48; Si 3.64 3.24 -8.02; Si 0.59 0.29 9.36; Si -5.29 3.67 6.88; C 5.74 -1.11 7.47; C 6.57 -4.70 4.97; Si -0.35 -1.00 -9.52; Ni -5.82 2.10 -7.36; Si 3.55 -3.34 -8.29; Si 5.48 -0.10 -8.02; Si -4.02 3.23 -8.28; Si -2.55 -0.38 9.42; C -3.94 4.93 7.49; Si -5.88 4.28 -6.60; Si -0.42 -2.78 9.42; Si 3.54 1.10 9.13; C 4.85 -4.21 7.49; Si -1.71 2.61 9.39; Si 2.73 -1.94 9.39; Si 1.30 3.32 9.39; C -1.14 0.86 9.97; C 0.96 -1.55 9.97; C 1.89 1.57 9.86; Ni 5.44 -4.44 -7.37; Si -2.15 2.22 -9.72; Si 1.73 2.37 -9.79; Ni -2.31 -0.03 -10.08; Ni 1.48 0.20 -10.24; Si 3.34 -1.10 -9.79; Si -4.12 -1.21 -9.52; C -2.18 -2.19 10.00; Ni -0.24 -3.16 -10.08; Si 6.59 -4.72 6.87; Si -3.56 -3.42 9.42; C 3.95 -0.55 9.86; Si -2.05 -4.37 -9.52; Si -4.85 1.93 9.39; C -0.48 3.90 10.04; Si 1.63 -4.42 -9.72; C -4.31 0.20 9.97; C -0.05 -4.61 9.97; Si 5.71 -1.04 9.36; C -3.46 3.18 10.04; C -7.08 4.15 7.46; C 3.12 -3.77 10.04; Si -0.55 1.04 -11.12; Ni -0.22 3.43 -10.70; C 2.53 4.66 9.97; Si -3.96 4.90 9.39; Si 7.43 -3.37 -7.89; Si 1.34 -1.91 -11.11; Si 4.86 -4.19 9.39; Ni 3.78 3.34 -10.24; Si -2.18 -2.19 -11.00; Ni 5.35 -0.22 -10.24; Si -5.89 2.04 -9.79; Ni 3.40 -3.31 -10.70; Ni -3.99 3.19 -10.70; Si -4.18 0.71 -11.11; Si 5.41 -4.37 -9.72; Si 3.54 1.10 -11.38; C 6.09 -2.83 9.97; C -6.66 2.29 9.86; Si 2.02 4.51 -11.11; Si -2.18 4.40 -11.33; Si -7.12 4.07 9.36; Si 5.64 -2.40 -11.12; Ni 7.44 -3.39 -10.08; Si -5.90 4.68 -11.12"}, "run_times": ["relaxations with the learned potential PET-MAD, which propose the guest's sites, 3 runs (96 to 212 atoms): 238 to 715 s each on 16 vCPUs (AMD EPYC).", "r²SCAN relaxation, 18 runs (96 to 213 atoms): 52 to 431 s each on 8 vCPUs (AMD EPYC, Intel Xeon).", "r²SCAN single point, with a search for lower electronic states, in the DFT code, 2 runs (96 to 97 atoms): 416 to 447 s each on 8 vCPUs (AMD EPYC).", "PBEsol stresses of the perfect crystal, for its lattice, in the DFT code (3 atoms): 6 s on 16 vCPUs (AMD EPYC).", "PBEsol single point, with a search for lower electronic states, in the DFT code, 2 runs (96 to 97 atoms): 225 to 269 s each on 8 vCPUs (AMD EPYC, Intel Xeon).", "RPBE stresses of the perfect crystal, for its lattice, in the DFT code (3 atoms): 6 s on 16 vCPUs (AMD EPYC).", "RPBE single point, with a search for lower electronic states, in the DFT code, 2 runs (96 to 97 atoms): 223 to 258 s each on 8 vCPUs (AMD EPYC).", "r²SCAN single point, with a search for lower electronic states, in the DFT code, 7 runs (212 to 213 atoms): 553 to 985 s each on 16 vCPUs (AMD EPYC).", "PBEsol single point, with a search for lower electronic states, in the DFT code, 5 runs (212 to 213 atoms): 19 to 59 s each on one H200.", "PBEsol single point, with a search for lower electronic states, in the DFT code (212 atoms): 421 s on 16 vCPUs (AMD EPYC).", "RPBE single point, with a search for lower electronic states, in the DFT code, 5 runs (212 to 213 atoms): 19 to 64 s each on one H200.", "RPBE single point, with a search for lower electronic states, in the DFT code (212 atoms): 365 s on 16 vCPUs (Intel Xeon).", "r²SCAN relaxation (212 atoms): 623 s on 16 vCPUs (AMD EPYC).", "r²SCAN relaxation, 9 runs (212 to 213 atoms): 16 to 28 s each on one H200.", "r²SCAN single point, with a search for lower electronic states, in the DFT code (212 atoms): 2,021 s on 32 vCPUs (AMD EPYC).", "r²SCAN single point, with a search for lower electronic states, in the DFT code, 7 runs (212 to 213 atoms): 31 to 88 s each on one H200."]}